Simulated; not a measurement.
{"formula": "Pd7AuTe2", "space_group": "I4/mmm", "property": "orbital make-up of the electronic states", "method": {"name": "r²SCAN, with Löwdin's projections of the states", "program": "our DFT code", "known_error": "In our tests on 61 crystals, our DFT code and VASP agreed within 0.05 eV on a centre and 1 point on a share nine times in ten, but another choice of orbitals often changes a share by 10 to 60% of itself, and typically moves a centre by 0.1 eV, or by 0.3 for an early metal's d and 0.7 for a metal's p."}, "notes": ["Our DFT code projects the states on free atoms' orbitals, made orthogonal by Löwdin's method, and our own script averages over energy, so counts and shares are approximate.", "A shell's centre is the mean energy of the middle 80% of its filled states, over all its element's atoms, and its marks are the means around their 10% and 90% points. Its count includes its share of the bonds, so a formally empty shell has one too.", "Energies are from the Fermi level, and states are counted down to −12 eV, or −17 for Te 5s and Te 5p. A shell may have gaps between its marks, so its centre is a mean and needn't be a level. Weight in a distant band can pull a mark far out, and the centre too.", "Densities of states are of both spins, and are converged to about 5%, except beside narrow peaks and in dips. Those at the Fermi level are averaged over about 0.1 eV, so beside a steep edge they take in its tail.", "The rest of the states lies in shells that aren't named, such as most elements' outer s, or in no orbital, as between the atoms. Most metals' empty p shells aren't projected on, so their neighbours' counts and shares take in part of that weight.", "These states are calculated without spin–orbit coupling, which would split Au 5d and Te 5p."], "structure": {"cell": {"a": 4.016, "c": 22.372}, "sites": [["Pd", "2a", 0, 0, 0], ["Pd", "4d", 0, 0.5, 0.25], ["Pd", "8g", 0, 0.5, 0.0892], ["Au", "2b", 0, 0, 0.5], ["Te", "4e", 0, 0, 0.1665]], "relaxed_in": "r²SCAN", "starting_structure": "a calculated one from the Alexandria database"}, "values": {"filled_shells": {"Pd 4d": {"electrons_per_atom": 9.3, "centre_eV": -2.77, "lower_mark_eV": -5.0, "upper_mark_eV": -1.0}, "Au 5d": {"electrons_per_atom": 9.7, "centre_eV": -3.82, "lower_mark_eV": -5.1, "upper_mark_eV": -1.2}, "Te 5s": {"electrons_per_atom": 1.7, "centre_eV": -12.76, "lower_mark_eV": -13.4, "upper_mark_eV": -6.0}, "Te 5p": {"electrons_per_atom": 4.0, "centre_eV": -4.96, "lower_mark_eV": -6.5, "upper_mark_eV": -1.0}}, "states_at_the_fermi_level_per_eV_per_atom": 0.62, "mean_states_per_eV_per_atom_in_ranges_from_the_fermi_level": {"−1.5 to 0 eV": 1.05, "−0.3 to 0 eV": 0.54, "0 to 0.3 eV": 0.69, "0 to 1.5 eV": 0.41}, "shares_at_the_fermi_level_percent": {"Pd 4d": 57, "Te 5p": 24, "Au 5d": 4, "Te 5s": 1, "the rest": 13}, "states_at_the_fermi_level_per_eV_per_atom_of_its_element": {"Pd 4d": 0.51, "Au 5d": 0.25, "Te 5s": 0.041, "Te 5p": 0.76}}, "ground_state": {"method": "r²SCAN", "program": "our DFT code", "energy_above_hull_meV_per_atom": 44, "magnetic_order": "none"}, "notes_on_the_results": {"notes": ["Within 1.5 eV of the Fermi level the density of states, per eV and atom and averaged over about 0.1 eV, is highest (1.63) at −1.05 eV. Within 1.5 eV of the Fermi level it is lowest (0.28) at +0.75 eV."]}, "run_times": {"this_property": ["Our DFT code, r²SCAN single point with density of states (10 atoms, 9×9×9 k-mesh, 17×17×17 k-mesh for the density of states): 33 s on 16 vCPUs (AMD EPYC)."]}}